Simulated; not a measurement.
{"formula": "MgTe", "space_group": "P6_3mc", "property": "quasiparticle band gap", "method": {"name": "G₀W₀ from r²SCAN, without phonons or spin–orbit coupling, but for the values that name the coupling", "program": "dft", "known_error": "In our tests on 16 semiconductors with heavy atoms, none an oxide, G₀W₀ from r²SCAN missed the measured band gap by 0.2 eV on average without spin–orbit coupling, and by 0.13 with it."}, "notes": ["For the gap with spin–orbit coupling, each band edge is moved as the coupling moves it in r²SCAN.", "Excitons absorb light below this gap: by some tens of meV in a covalent semiconductor, by up to several tenths of an eV in an oxide, and by 1 to 4 eV where molecular ions or separate groups, such as NO₂⁻ or VO₄³⁻, hold them.", "The DFT code gives the quasiparticle levels, and our own scripts extrapolate them in plane waves and k-points and interpolate them onto a denser mesh of k-points."], "structure": {"cell": {"a": 4.559, "c": 7.426}, "sites": [["Mg", "2b", "1/3", "2/3", 0], ["Te", "2b", "1/3", "2/3", 0.3762]], "relaxed_in": "r²SCAN+rVV10", "starting_structure": "a measured one from the Crystallography Open Database"}, "values": {"band_gap_eV": 4.14, "gap_type": "direct", "valence_top_at": "Γ", "conduction_bottom_at": "Γ", "least_direct_gap_eV": 4.14, "numerical_error_eV": 0.06, "quasiparticle_weight_at_valence_top": 0.79, "quasiparticle_weight_at_conduction_bottom": 0.81, "gap_between_the_same_states_in_r²SCAN_eV": 3.22, "gap_between_the_same_states_with_bare_exchange_eV": 8.7, "band_gap_with_spin_orbit_eV": 3.88, "least_direct_gap_with_spin_orbit_eV": 3.88}, "measured": ["Measured: band gap 3.49 eV (β, wurtzite, direct)."], "ground_state": {"method": "r²SCAN+rVV10", "program": "dft", "energy_above_hull_meV_per_atom": 0, "band_gap_eV": 3.16, "band_gap_with_spin_orbit_eV": 2.9, "magnetic_order": "none"}, "notes_on_the_results": {"notes": ["G₀W₀ starts from r²SCAN without rVV10, whose gap on this structure is 3.22 eV.", "On 64 k-points, with the screening and the empty bands cut off at 100 eV, G₀W₀'s gap is an unconverged 4.04 eV. Extrapolating the mesh, from 32 and 64 points, changes that by −0.03 eV. Extrapolating the basis, by runs with harder PAW files and cutoffs of up to 260 eV on a coarser mesh, and by a remainder that is fitted to higher cutoffs in small cells, changes it by +0.13 eV. The numerical error is about ±0.06 eV, mostly from the basis."]}, "run_times": {"this_property": ["G₀W₀@r²SCAN quasiparticle energies with their ground state, 6 runs (4 atoms): from 13 s (2×2×2 k-mesh, 353 bands, 105 eV screening cutoff) to 3.5 min (2×2×2 k-mesh, 1,299 bands, 260 eV screening cutoff) on 4 vCPUs, summing to 8.2 min.", "r²SCAN+rVV10 single point with band energies, 2 runs (4 atoms, 75 k-points): 4 s (bands at 8 k-points) and 4 s (bands at 1 k-point) on 4 vCPUs (AMD EPYC).", "r²SCAN single point, 2 runs (4 atoms): 2 s (75 k-points) and 3 s (320 k-points) on 4 vCPUs (AMD EPYC).", "r²SCAN single point with band energies, 3 runs (4 atoms, 75 k-points): from 2 s (bands at 3 k-points) to 5 s (bands at 60 k-points) on 4 vCPUs (AMD EPYC), summing to 9 s.", "r²SCAN+SOC single point with band energies (4 atoms, 75 k-points, with a search for the band edges): 16 s on 16 vCPUs (AMD EPYC).", "Together these used 38 vCPU-minutes."]}}